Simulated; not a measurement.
{"formula": "SrZn2As2", "space_group": "P-3m1", "property": "point defect", "of": {"defect": "Al on Zn's site"}, "method": {"name": "DD-RSH-CAM supercell at one k-point, with the atoms held where r²SCAN left them after a search in PBEsol, and corrected for its size", "program": "VASP 6.6.1, with our DFT code for the band gap and the permittivities, and pydefect 0.10.1 for the correction", "known_error": "Seventeen donors' levels were 0.19 eV from measured ones on average, but the six deeper than 0.1 eV were 0.4 off and the worst 1.7."}, "notes": ["Charges from +1 to −1 were calculated, in a supercell of 50 atoms whose images lie 10.3 Å apart. There, at one mean-value k-point, away from Γ, VASP relaxed ten defect structures with PBEsol, and then, with r²SCAN, the best at each charge that the defect held. A relaxation stops, often at its first step in the second functional, once it is predicted to gain under 4 meV more in the first or 8 meV in the second, and that gain is counted. One that runs out of steps may have up to 50 meV left. The size correction (after Kumagai and Oba) uses a static permittivity of 17 to 20 by axis.", "Only the nearest neighbours are listed, so longer bonds may be left out.", "A shallow level's depth isn't the hybrid's own, since the model takes its mass and permittivity from the study in r²SCAN."], "caution": "Some of these results are doubtful; see the notes after them.", "structure": {"cell": {"a": 4.214, "c": 7.271}, "sites": [["Sr", "1a", 0, 0, 0], ["Zn", "2d", "1/3", "2/3", 0.3713], ["As", "2d", "1/3", "2/3", 0.7278]], "relaxed_in": "r²SCAN", "starting_structure": "a calculated one from the Materials Project"}, "values": {"host_band_gap_eV": 1.32, "stable_charges": [1, 0], "transition_levels": [{"charges": "+1/0", "above_valence_band_eV": 1.32, "below_conduction_band_eV": 0.0, "kind": "shallow donor"}]}, "ground_state": {"method": "r²SCAN", "program": "our DFT code", "energy_above_hull_meV_per_atom": 0, "magnetic_order": "none"}, "notes_on_the_results": {"notes": ["VASP then ran DD-RSH-CAM on two of the defect's structures and on the perfect cell, with the atoms held. Those are the states that were stable in r²SCAN or might become so, and the hybrid hasn't tested any other charge. The valence-band top is the perfect cell's highest level, moved by r²SCAN's step from its k-point to the true top, and the gap of 1.3 eV is DD-RSH-CAM's by our DFT code. DD-RSH-CAM's share of exact exchange falls from 100% at short range to 9% at long range, which is the inverse of the crystal's electronic permittivity, and is half way between at 0.4 Å.", "As the Fermi level rises through the gap, the defect's charge goes from +1 to 0. (+1/0) is shallow: no deeper state of its electron was found, and a hydrogen-like model with a calculated band mass of 0.18 free-electron masses binds it by under 0.01 eV. No negative state was found to be stable in the gap.", "Counting from the valence-band top, the study from r²SCAN's energies, in HSE06's gap of 1.1 eV, has (+1/0) shallow, under 0.01 eV from the conduction-band bottom by a hydrogen-like model.", "At a charge of +1, it has 4 As at 2.48 to 2.51 Å and 3 Zn at 3.09 to 3.13 Å, where Zn had 4 As at 2.54 to 2.59 Å and 3 Zn at 3.07 Å.", "At a charge of −1 the extra electrons spread widely from each of the search's usual starting structures that settled in PBEsol, whose conduction band lies too low. So four distorted starting structures were relaxed again at a k-point where that band lies 0.09 eV higher. None gave a settled structure with those electrons localised in the gap. A DX centre isn't ruled out.", "The remaining notes are on the crystal's structure and ground state.", "Learned potentials relaxed some other structures of this formula and put them higher, and DFT didn't calculate them, so one may still be lower.", "At its size, the gap in r²SCAN is typically 20 to 40% too narrow, by our tests, and can be under half the real one."]}, "run_times": {"this_property": ["Our DFT code, r²SCAN DFPT permittivity and Born charges with their ground state (5 atoms, 375 k-points, further k-points of its own for the field's response): 34 s on 16 vCPUs (AMD EPYC).", "Our DFT code, RPA@r²SCAN dielectric matrix at one q-point with its ground state (5 atoms, 9 k-points, 1,004 empty bands, 150 eV screening cutoff): 9 s on 16 vCPUs (Intel Xeon).", "Our DFT code, DD-RSH-CAM single point (5 atoms, 196 k-points): 31 s on 16 vCPUs (Intel Xeon).", "Our DFT code, DD-RSH-CAM's screened stand-in single point with band energies (5 atoms, 196 k-points, bands at 2 k-points): 36 s on 16 vCPUs (Intel Xeon).", "Our DFT code, r²SCAN single point (5 atoms, 144 k-points): 5 s on 4 vCPUs (Intel Xeon 6975P-C).", "Our DFT code, HSE06 single point with band energies (5 atoms, 196 k-points, bands at 2 k-points): 94 s on 16 vCPUs (AMD EPYC 7R43).", "Our DFT code, r²SCAN single point with band energies (5 atoms, 196 k-points, bands at 4 k-points): 3 s on 4 vCPUs (Intel Xeon 6975P-C).", "Our DFT code, r²SCAN DFPT Γ-point phonons, permittivity and Born charges with their ground state (5 atoms, 375 k-points, further k-points of its own for the field's response): 43 s on 16 vCPUs (AMD EPYC).", "pydefect, finite-size charge corrections, 11 runs: 2 to 5 s each on 4 vCPUs, summing to 39 s.", "Its runs, timed or not, include those on the perfect crystal, and the semilocal search for the defect's structures."]}}